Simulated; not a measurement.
{"formula": "UAuSb2", "space_group": "P4/nmm", "property": "Bader charges", "method": {"name": "r²SCAN, with Bader's analysis of the density", "program": "our DFT code", "known_error": "In our tests on over 100 crystals, our DFT code's and VASP's mean charges of an element differed by 0.01 e in the median, and by about 0.3 e at most, in perchlorates, where our DFT code's match a calculation with all the electrons."}, "notes": ["Sites are numbered by element in the order of the structure's list, and are given only where an element's atoms differ by 0.05 e or more.", "A Bader charge is not an oxidation state: in a salt it's usually smaller, and in an alloy it also counts how the atoms share the space.", "Our own script averages the atoms' charges, and gives any maximum of the density on a bond between two like atoms of a non-metal or metalloid to those atoms.", "Electrons between the atoms, as in an electride, count as an atom's unless the density has a maximum there.", "The values leave out spin–orbit coupling.", "The remaining notes are on the crystal's structure and ground state.", "A partly filled 5f shell has several states in r²SCAN, and a calculation can end in one that is up to 0.1 eV per atom above the lowest, with another gap and another ranking of the magnetic orders. In our tests, r²SCAN's volumes for metals with moments on uranium ran from 4% too small to 7% too large.", "DFT can miss strong correlation in the 5f bands of uranium, so the real states at the Fermi level may be quite different.", "r²SCAN can give a metal moments that are too large, or that the real one lacks, and can choose the wrong order."], "caution": "The crystal's structure or ground state is in some doubt; see the notes after the results.", "structure": {"origin_choice": 2, "cell": {"a": 4.416, "c": 10.145}, "sites": [["U", "2c", 0.25, 0.25, 0.2567], ["Au", "2a", 0.75, 0.25, 0], ["Sb", "2b", 0.75, 0.25, 0.5], ["Sb", "2c", 0.25, 0.25, 0.8172]], "relaxed_in": "r²SCAN", "starting_structure": "a calculated one from the Materials Project"}, "values": {"mean_charges_e": {"U": 1.52, "Au": -0.59, "Sb": -0.47}, "charges_of_unlike_sites_e": {"Sb1": -0.56, "Sb2": -0.38}, "mean_basin_volumes_Å3": {"U": 22.3, "Au": 21.9, "Sb": 27.4}}, "ground_state": {"method": "r²SCAN", "program": "our DFT code", "energy_above_hull_meV_per_atom": 0, "magnetic_order": "ferromagnetic", "kind_of_order_is_decided_in_this_method": false}, "notes_on_the_results": {"notes": ["The remaining notes are on the crystal's structure and ground state.", "One compound that might be among its lowest competing phases, UAu₆ (structure by analogy, space group C2/c, with 14 atoms in its primitive cell), went uncalculated, so the energy above the hull may be too low.", "The ground state's moments on uranium are the spins alone, without the orbital moments that spin–orbit coupling brings. The real moments on uranium, and their order, may be quite different, and in many such metals they vanish.", "The magnetic order is undecided, since an order that lay near or below parallel spins in rougher runs has no final run on this structure.", "A distortion to a lower symmetry strains the crystal by up to 1.3% and shifts atoms by up to 0.07 Å, which is averaged out in the structure that is given.", "Spin–orbit coupling takes the ground state's density of states at the Fermi level from 0.34 to 0.50 per eV per atom."]}, "run_times": {"this_property": ["Our DFT code, r²SCAN single point with Bader charges (16 atoms, 216 k-points, spin-polarised): 3.4 min on 16 vCPUs (AMD EPYC)."]}}